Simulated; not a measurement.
{"formula": "RaSrCu2O4", "space_group": "P4/mmm", "property": "relaxed structure and formation energy", "method": {"name": "r²SCAN", "program": "dft", "known_error": "On oxides and halides in our tests, it missed measured formation enthalpies by 0.07 eV per atom and volumes by 1% on average."}, "notes": ["A learned potential took the relaxation's first steps, and DFT finished it. No distortion of lower symmetry was looked for, except any that an order of spins or orbitals brings, so the crystal may be unstable against one.", "The values with spin–orbit coupling rest on a further run, with no atom moved and the spins started along c. All the others leave it out.", "The hull is built from a list of measured and predicted phases of these elements, in the same method. Most of those were relaxed by a learned potential and then loosely by DFT, which in a few left the potential's cell as it was.", "In our tests the cohesive energies of 22 transition metals missed by 0.4 eV per atom on average, and a compound carries its elements' errors in proportion.", "The formation energy is relative to bcc Ra, fcc Sr (ferromagnetic in r²SCAN, unlike the real metal; the moments lower that metal by about 8 meV per Sr atom), fcc Cu and O₂ molecules.", "Our list of phases has no other structure of this formula, so none was compared.", "Nearly all the compounds of Ra from which the hull is built are copies of like elements' compounds, so a missing competing phase is likelier than usual.", "Radium has no stable isotope, so this crystal is radioactive.", "Without a U, r²SCAN can turn an insulating oxide or halide with moments into a metal.", "r²SCAN can give a metal moments that are too large, or that the real one lacks, and can choose the wrong order."], "caution": "Some of these results are doubtful; see the notes after them.", "values": {"formation_energy_eV_per_atom": -1.795, "energy_above_hull_meV_per_atom": 51, "cohesive_energy_eV_per_atom": 4.6, "band_gap_eV": 0.0, "states_at_fermi_level_per_eV_per_atom": 0.06, "unenhanced_sommerfeld_coefficient_mJ_per_K2_per_mol_of_atoms": 0.15, "density_g_per_cm3": 7.2, "volume_Å3_per_atom": 14.56, "magnetic_order": "antiferromagnetic", "kind_of_order_is_decided_in_this_method": true, "net_moment_μB_per_formula_unit": 0.0, "formation_energy_with_spin_orbit_eV_per_atom": -1.797, "band_gap_with_spin_orbit_eV": 0.0, "states_at_fermi_level_with_spin_orbit_per_eV_per_atom": 0.06, "dimensions_of_bonding": 3, "is_polar": false, "nearest_neighbours_Å": {"Cu–O": 1.98, "Sr–O": 2.6, "Ra–O": 2.84}, "neighbours": {"Ra": "8 O at 2.84 Å", "Sr": "8 O at 2.60 Å [SrO₈ cube]", "Cu": "4 O at 1.98 Å [CuO₄ square]", "O": "2 Cu at 1.98 Å (178° apart), 2 Sr at 2.60 Å and 2 Ra at 2.84 Å"}, "shortest_distances_of_other_pairs_Å": {"Sr–Cu": 3.25, "Cu–Cu": 3.31, "Ra–Cu": 3.48, "Ra–Sr": 3.73, "Ra–Ra": 3.95, "Sr–Sr": 3.95}, "lowest_mixture_of_other_formulas": [{"formula": "RaCuO2", "space_group": "Cmcm", "share_of_atoms": 0.5, "formation_energy_eV_per_atom": -1.75, "structure_is_by_analogy": true}, {"formula": "SrCuO2", "space_group": "Cmcm", "share_of_atoms": 0.5, "formation_energy_eV_per_atom": -1.941, "structure_is_from": "the Materials Project"}], "energy_above_that_mixture_meV_per_atom": 51}, "structure": {"cell": {"a": 3.953, "c": 7.455}, "sites": [["Ra", "1a", 0, 0, 0], ["Sr", "1b", 0, 0, 0.5], ["Cu", "2h", 0.5, 0.5, 0.2782], ["O", "4i", 0, 0.5, 0.2733]], "relaxed_in": "r²SCAN", "before_relaxation": {"source": "a guess, made by putting other elements into another crystal's structure, with its cell estimated from like compounds, by learned potentials and a fit to DFT's volumes", "space_group": "P4/mmm", "cell": {"a": 3.958, "c": 7.343}, "sites": [["Ra", "1a", 0, 0, 0], ["Sr", "1b", 0, 0, 0.5], ["Cu", "2h", 0.5, 0.5, 0.2797], ["O", "4i", 0, 0.5, 0.2657]]}}, "notes_on_the_results": {"notes": ["The states at the Fermi level are averaged over about 0.1 eV. Its bands overlap so little that this average may be what gives it most of them, so they and the Sommerfeld coefficient are only rough.", "Through its 8 O, Ra shares faces with 2 Sr, edges with 4 Ra and 8 Cu, and corners with 8 Sr. Through its 8 O, Sr shares faces with 2 Ra, edges with 4 Sr and 8 Cu, and corners with 8 Ra. Through its 4 O, Cu shares edges with 4 Ra and 4 Sr, and corners with 4 Cu (Cu–O–Cu 178°).", "The relaxed crystal is itself among the listed phases, one built by analogy with a form of BaSrCu₂O₄.", "Any gap is under 0.05 eV, as the valence and conduction bands touch or nearly do. They are at most 0.04 eV apart.", "With spin–orbit coupling any gap is at most 0.02 eV."]}, "run_times": {"relaxation_and_ground_state": ["The learned potential PET-MAD, first guess at the structure, which DFT may not use (8 atoms): 6 s on 4 vCPUs (AMD EPYC).", "r²SCAN single point, 17 runs: from 11 s (8 atoms, 144 k-points, light settings) to 1.7 min (8 atoms, 72 k-points, spin-polarised) on 4 vCPUs (Intel Xeon), summing to 20 min.", "r²SCAN single point (16 atoms, 392 k-points, spin-polarised): 26 s on 16 vCPUs (Intel Xeon).", "r²SCAN relaxation, 5 runs (spin-polarised): from 78 s (8 atoms, 384 k-points, 5 steps) to 2.4 min (8 atoms, 384 k-points, 6 steps) on 16 vCPUs (Intel Xeon), summing to 8.9 min.", "r²SCAN single point with band energies, 3 runs (16 atoms, 392 k-points, spin-polarised): from 43 s (bands at 15 k-points) to 1.9 min (bands at 317 k-points) on 16 vCPUs (Intel Xeon), summing to 3.6 min.", "r²SCAN single point with density of states (16 atoms, 72 k-points, 576-point k-mesh for the density of states, spin-polarised): 26 s on 16 vCPUs (Intel Xeon).", "r²SCAN+SOC single point with density of states (16 atoms, 72 k-points, 576-point k-mesh for the density of states): 4.6 min on 16 vCPUs (Intel Xeon).", "r²SCAN+SOC single point with band energies (16 atoms, 72 k-points, bands at 13 k-points): 2.4 min on 16 vCPUs (Intel Xeon).", "Together these used 6.7 vCPU-hours."]}}